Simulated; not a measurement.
{"formula": "LiTl2AgTe2", "space_group": "Ibam", "property": "electric field gradients and quadrupole couplings", "method": {"name": "r²SCAN+rVV10", "program": "dft", "known_error": "In our tests on 74 crystals, 83 quadrupole couplings of various elements lay typically 10% from the measured ones, and within 25% four times in five, though small ones can be far off."}, "notes": ["The gradients are for atoms at rest. Vzz is the tensor's principal value of largest size. A coupling is the size of eQVzz/h, for the isotope's tabulated quadrupole moment Q (Stone, IAEA, INDC(NDS)-0833, 2021).", "Spin–orbit coupling is left out, which can move the gradients at and beside Tl and Te. In our tests it moved some heavy elements' by next to nothing, and Bi's in Bi₂Se₃ by over half.", "We haven't compared a gradient at Tl with measurement, so the known error doesn't cover it.", "The remaining notes are on the crystal's structure and ground state.", "r²SCAN+rVV10 puts Cu's and Ag's filled d levels too high, so such a compound's gap is typically 0.6 to 1.1 eV too narrow, and can close.", "With spin–orbit coupling a gap in r²SCAN+rVV10 is usually too narrow, so it needn't be nearer the real one than the gap without."], "caution": "Some of these results are doubtful; see the notes after them.", "values": {"sites": {"Li": {"Vzz_1e21_V_per_m2": -0.014, "asymmetry": 0.22, "Vzz_axis": "along c", "isotope": "7Li", "quadrupole_coupling_size_MHz": 0.013, "highest_NQR_line_MHz": 0.007}, "Tl": {"Vzz_1e21_V_per_m2": 3.37, "asymmetry": 0.08}, "Ag": {"Vzz_1e21_V_per_m2": -1.12, "asymmetry": 0.5}, "Te": {"Vzz_1e21_V_per_m2": 12.9, "asymmetry": 0.85}}}, "structure": {"cell": {"a": 6.598, "b": 15.728, "c": 6.585}, "sites": [["Li", "4a", 0, 0, 0.25], ["Tl", "8j", 0.2333, 0.3289, 0], ["Ag", "4b", 0.5, 0, 0.25], ["Te", "8j", 0.2386, 0.1047, 0]], "relaxed_in": "r²SCAN+rVV10", "starting_structure": "a calculated one from the Alexandria database"}, "ground_state": {"method": "r²SCAN+rVV10", "program": "dft", "energy_above_hull_meV_per_atom": 21, "magnetic_order": "none"}, "notes_on_the_results": {"notes": ["Where the asymmetry is near 1, Vzz's sign and axis say little."]}, "run_times": {"this_property": ["r²SCAN+rVV10 single point with electric field gradients (12 atoms, 120 k-points): 54 s on 4 vCPUs (Intel Xeon)."]}}